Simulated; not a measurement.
{"formula": "BaHfS3", "space_group": "P4/mbm", "property": "effective masses", "method": {"name": "r²SCAN without spin–orbit coupling or phonons, as the bare bands' conductivity masses, averaged over each edge's carriers at 300 K", "program": "The DFT code and BoltzTraP2 26.3.1", "known_error": "In our tests against HSE06 with spin–orbit coupling, r²SCAN's mean masses were 8% off for the electrons of 12 semiconductors and 13% off for the holes of nine, which were mostly too light."}, "notes": ["A carrier's mass is the harmonic mean over directions.", "The distance to the next band is the least at one k-point, among the states within 0.1 eV of the edge.", "Spin–orbit coupling splits a degenerate valence top, and can make the holes' density-of-states mass lighter.", "The remaining notes are on the crystal's structure and ground state.", "The gap in r²SCAN is typically 20 to 30% too narrow, by our tests."], "caution": "The crystal's structure or ground state is in some doubt; see the notes after the results.", "values": {"electron_mass_mₑ": 0.31, "electron_masses_by_direction_mₑ": {"in the ab plane": 0.41, "along c": 0.21}, "electron_density_of_states_mass_mₑ": 0.77, "effective_density_of_conduction_states_at_300_K_per_cm3": 1.7e+19, "conduction_bottom_at": "Γ", "distance_to_the_next_conduction_band_eV": 0.0, "hole_mass_mₑ": 0.81, "hole_masses_by_direction_mₑ": {"in the ab plane": 1.4, "along c": 0.44}, "hole_density_of_states_mass_mₑ": 1.6, "effective_density_of_valence_states_at_300_K_per_cm3": 5e+19, "valence_top_at": "Z", "distance_to_the_next_valence_band_eV": 0.0}, "structure": {"cell": {"a": 6.971, "c": 5.08}, "sites": [["Ba", "2c", 0, 0.5, 0.5], ["Hf", "2a", 0, 0, 0], ["S", "2b", 0, 0, 0.5], ["S", "4g", 0.2019, 0.7019, 0]], "relaxed_in": "r²SCAN", "starting_structure": "a calculated one from the Alexandria database"}, "ground_state": {"method": "r²SCAN", "program": "dft", "energy_above_hull_meV_per_atom": 11, "magnetic_order": "none"}, "notes_on_the_results": {"notes": ["Two bands meet at the conduction bottom, to within 5 meV.", "Two bands meet at the valence top, to within 5 meV.", "The remaining notes are on the crystal's structure and ground state.", "The crystal lies 11 meV per atom above another structure of this formula, one from the Materials Project in space group Pnma."]}, "run_times": {"this_property": ["r²SCAN single point with band energies (10 atoms, 48 k-points, bands at 30 k-points): 13 s on 4 vCPUs (AMD EPYC).", "r²SCAN single point with band energies, 5 runs (10 atoms, 48 k-points): from 8 s (bands at 162 k-points) to 13 s (bands at 320 k-points) on 16 vCPUs (AMD EPYC), summing to 54 s.", "BoltzTraP2, band interpolation and Boltzmann transport (10 atoms, 6 bands, 642 irreducible k-points): 18 s on 4 vCPUs (AMD EPYC).", "Together these used 16 vCPU-minutes."]}}